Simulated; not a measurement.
{"formula": "Rb5KF6", "space_group": "C2/m", "property": "relaxed structure and formation energy", "method": {"name": "r²SCAN", "program": "dft", "known_error": "On oxides and halides in our tests, it missed measured formation enthalpies by 0.07 eV per atom and volumes by 1% on average. Its competing phases and elements may have used any of our builds. Put on one zero, their energies agreed within 0.13 meV per atom in nine of ten, but about one magnetic run in fifty ended in another state."}, "notes": ["A learned potential took the relaxation's first steps, and DFT finished it. No distortion of lower symmetry was looked for, except any that an order of spins or orbitals brings, so the crystal may be unstable against one.", "The hull is built from a list of measured and predicted phases of these elements, in the same method. Most of those were relaxed by a learned potential and then loosely by DFT, which in a few left the potential's cell as it was.", "A label such as Rb1 counts that element's sites, in the structure's order.", "The formation energy is relative to bcc Rb, bcc K and F₂ molecules.", "Our list of phases has no other structure of this formula, so none was compared.", "The gap of a halide in r²SCAN is typically 25 to 35% too narrow, by our tests."], "structure": {"cell": {"a": 6.842, "b": 11.848, "c": 6.838, "beta": 109.49}, "sites": [["Rb", "2a", 0, 0, 0], ["Rb", "4g", 0, 0.3327, 0], ["Rb", "4h", 0, 0.1666, 0.5], ["K", "2d", 0, 0.5, 0.5], ["F", "4i", 0.2583, 0, 0.7448], ["F", "8j", 0.2435, 0.3382, 0.745]], "relaxed_in": "r²SCAN", "before_relaxation": {"source": "a calculated one from the Alexandria database", "space_group": "C2/m", "cell": {"a": 6.956, "b": 12.037, "c": 6.954, "beta": 109.56}, "sites": [["Rb", "2a", 0, 0, 0], ["Rb", "4g", 0, 0.3337, 0], ["Rb", "4h", 0, 0.1666, 0.5], ["K", "2d", 0, 0.5, 0.5], ["F", "4i", 0.2566, 0, 0.7441], ["F", "8j", 0.2444, 0.3375, 0.7459]]}}, "values": {"formation_energy_eV_per_atom": -2.876, "energy_above_hull_meV_per_atom": 4, "cohesive_energy_eV_per_atom": 3.7, "band_gap_eV": 6.44, "gap_is_direct": false, "least_direct_gap_eV": 6.45, "density_g_per_cm3": 3.69, "volume_Å3_per_atom": 21.77, "magnetic_order": "none", "dimensions_of_bonding": 3, "is_polar": false, "nearest_neighbours_Å": {"K–F": 2.72, "Rb–F": 2.78}, "neighbours": {"Rb1": "6 F (4 at 2.78 and 2 at 2.87 Å) [RbF₆ octahedron]", "Rb2": "6 F (4 at 2.79 and 2 at 2.86 Å) [RbF₆ octahedron]", "Rb3": "6 F at 2.80 Å [RbF₆ octahedron]", "K": "6 F at 2.72 Å [KF₆ octahedron]", "F1": "1 K at 2.72 Å and 5 Rb (2 at 2.79, 2 at 2.80 and 1 at 2.87 Å)", "F2": "1 K at 2.72 Å and 5 Rb at 2.78 to 2.86 Å"}, "shortest_distances_of_other_pairs_Å": {"Rb–Rb": 3.94, "Rb–K": 3.95}, "lowest_mixture_of_other_formulas": [{"formula": "RbF", "space_group": "Fm-3m", "share_of_atoms": 0.833, "formation_energy_eV_per_atom": -2.87, "structure_is_from": "the Materials Project"}, {"formula": "KF", "space_group": "Fm-3m", "share_of_atoms": 0.167, "formation_energy_eV_per_atom": -2.929, "structure_is_from": "the Materials Project"}], "energy_above_that_mixture_meV_per_atom": 4}, "notes_on_the_results": {"notes": ["The relaxed crystal is itself among the listed phases, one from Alexandria.", "No moments survive from a start with parallel spins.", "The band gap is indirect, from the zone-boundary point k = (0, 1, 0) to Γ. The least direct gap lies at Γ. Here k is in the reciprocal axes of the conventional cell."]}, "run_times": {"relaxation_and_ground_state": ["The learned potential PET-MAD, first guess at the structure, which DFT may not use (12 atoms): 11 s on 4 vCPUs (AMD EPYC).", "r²SCAN single point, 2 runs (12 atoms): 13 s (36 k-points, spin-polarised) and 25 s (180 k-points) on 4 vCPUs (Intel Xeon).", "r²SCAN relaxation (12 atoms, 36 k-points, 4 steps): 17 s on 4 vCPUs (Intel Xeon).", "r²SCAN single point with band energies (12 atoms, 36 k-points, bands at 68 k-points): 9 s on 16 vCPUs (Intel Xeon).", "r²SCAN single point with band energies (12 atoms, 36 k-points, bands at 45 k-points): 22 s on 4 vCPUs (Intel Xeon).", "Together these used 8.3 vCPU-minutes."]}}